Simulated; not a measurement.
{"formula": "YbIr2", "space_group": "Fd-3m", "property": "phonon-limited electrical resistivity", "method": {"name": "An attempt at harmonic phonons and their coupling to each spin's electrons by linear response in PBEsol, without spin–orbit coupling, and then at the Boltzmann equation with the spins held as they came out, whose result our own script scales to the converged plasma energies", "program": "dft"}, "notes": ["Magnons and disorder of the spins are left out. They add to the resistivity and mix the two spins' currents, the more so the nearer the ordering temperature is, which isn't calculated here. PBEsol treats the f electrons of Yb as ordinary band electrons, which is wrong where they are nearly localised. Spin–orbit coupling, which mixes the spins, is left out too, and may matter with Yb and Ir.", "These numbers are for spins that are held in order, which can itself make directions differ. If the real crystal orders only below 300 K, or not at all, then at 300 K its current isn't polarised, and any disordered moments may scatter more than the phonons do.", "It's in PBEsol since we don't run r²SCAN's linear response on magnets.", "The remaining notes are on the crystal's structure and ground state.", "r²SCAN binds trivalent Yb too weakly, by about 0.6 eV for each Yb atom beyond its usual error, and divalent YbCl₂ by 0.4, in our tests against measurement. It also puts Yb's filled 4f levels too high, which narrows the gap of a compound of divalent Yb or closes it."], "caution": "Some of these results are doubtful; see the notes after them.", "structure": {"origin_choice": 2, "cell": {"a": 7.498}, "sites": [["Yb", "8a", 0.125, 0.125, 0.125], ["Ir", "16d", 0.5, 0.5, 0.5]], "relaxed_in": "r²SCAN", "starting_structure": "a measured one from the Crystallography Open Database"}, "values": {"resistivity_300K_microohm_cm": null}, "ground_state": {"method": "r²SCAN", "program": "dft", "energy_above_hull_meV_per_atom": 0, "magnetic_order": "antiferromagnetic"}, "notes_on_the_results": {"notes": ["No value is given. PBEsol loses or turns 100% of its moments, so the response would be of another state than the ground state's. Either state may be the real one.", "Its moments change by 122% with the smearing and k-points of the linear response, so they are too fragile for it. The run's numbers follow all the same. They may be far off.", "The DFT code relaxed the crystal again in PBEsol, starting from the ground state's magnetic order, where its volume is 1.8% smaller. The moments within its atoms' spheres are 45% below the ground state's, and its net moment is 0.23 μB per formula unit, against the ground state's 0.00. Linear response gave its harmonic phonons and their coupling to each spin's electrons, on a mesh that stands for a supercell 15 Å wide.", "With the spins held as they came out, the Boltzmann equation gives a perfect crystal 84.3 μΩ cm from phonons at 300 K. The mean free path, weighted by the current, is 1.45 nm. That is so short that a real crystal's resistivity would begin to saturate.", "Carriers, in PBEsol: those of one spin have a plasma energy of 2.62 eV and 0.61 states per eV per atom, with λ = 1.25 and λ_tr = 1.29. Those of the other have a plasma energy of 2.18 eV and 1.32 states per eV per atom, with λ = 0.47 and λ_tr = 0.64. λ_tr counts each collision by how much it turns the current.", "By Ziman's formula, each spin's conductivity goes as its plasma energy squared over λ_tr. If only phonons scatter, and no collision flips a spin, the current's spin polarisation is then 17% in size, and has no sign, since neither spin is clearly the majority.", "By Drude's formula, the resistivity is scaled from the plasma energies on the Fermi surface's mesh to the converged ones. On half as many points along each axis of that mesh, it differs by 6%. For a spin that carries much of the current, the density of states on the mesh for the Fermi surface is 4% below the converged one, so λ is probably about as much too low. The phonons' own mesh wasn't refined. At q = (0.75, 0.25, 0.25) and q = (−0.25, 0.25, 0.25) in the reciprocal axes of the cell that is given, where a distortion would double the magnetic cell, the phonons are merely interpolated, so an instability there could be missed.", "The remaining notes are on the crystal's structure and ground state.", "DFT often gives a metal weak moments that the real one lacks, so this one's may not be real.", "Spin–orbit coupling takes the ground state's density of states at the Fermi level from 1.95 to 2.89 per eV per atom. So large a change may come from a sharp peak, and is then unreliable.", "Spin–orbit coupling takes the ground state's largest spin moment from 0.43 to 0.23 μB."], "on_the_method": {"known_error": "It leaves out magnons and disorder of the spins, and in our tests it gave 0.24 to 0.79 times the measured resistivities of seven magnets that are ordered at 300 K, and Fe's current a polarisation of 21%, against 77% measured in a film (arXiv:2412.20531), but no crystal in those tests has f electrons among its bands. Those runs had passed the checks that this one failed."}}, "run_times": {"this_property": ["PBEsol single point (12 atoms, 49 k-points, spin-polarised): 14 s on 4 vCPUs (Intel Xeon).", "PBEsol single point (12 atoms, 500 k-points, spin-polarised): 18 s on 16 vCPUs (Intel Xeon).", "PBEsol relaxation (12 atoms, 196 k-points, spin-polarised, 5 steps): 31 s on 16 vCPUs (Intel Xeon).", "PBEsol DFPT electron–phonon coupling with its ground state and Boltzmann resistivity (12 atoms, 128 k-points, 16-point q-mesh, 3,456-point fine k- and q-mesh, spin-polarised): 2.5 h on 60 vCPUs (Intel Xeon).", "Together these used 153 vCPU-hours."]}}